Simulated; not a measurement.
{"formula": "Cs2MoF7", "space_group": "C2/c", "property": "band gap", "method": {"name": "HSE06, without phonons or spin–orbit coupling", "program": "dft", "known_error": "In our one test on a magnet of a 4d or 5d metal HSE06's gap was about 2 eV wider than the measured one, and in 44 magnetic insulators of 3d metals it missed by 0.7 eV on average."}, "notes": ["The least direct gap is taken within one spin.", "An atomic sphere holds only a third to three quarters of a 4d or 5d ion's spin.", "Coordinates of k are in the reciprocal axes of the conventional cell.", "The remaining notes are on the crystal's structure and ground state.", "The gap in r²SCAN+U may be too narrow, but a U on Mo or W can also open a gap in a crystal that is really a metal.", "r²SCAN+U can choose the wrong magnetic order, or give one to a crystal that really has none.", "A U can give moments to a compound with one d electron that really has none, as it does the metal SrVO₃, and VO₂, whose ions really pair."], "caution": "The crystal's structure or ground state is in some doubt; see the notes after the results.", "values": {"band_gap_eV": 2.34, "gap_type": "indirect, but nearly direct", "valence_top_at": "Γ", "conduction_bottom_at": "zone-boundary point k = (0.5, 0.5, 0)", "least_direct_gap_eV": 2.35, "least_direct_gap_at": "zone-boundary point k = (1, 0, −1)", "sizes_of_the_largest_moments_within_atomic_spheres_μB": {"Mo": 0.55}}, "structure": {"cell": {"a": 15.056, "b": 6.626, "c": 10.911, "beta": 136.91}, "sites": [["Cs", "8f", 0.1633, 0.199, 0.247], ["Mo", "4e", 0, 0.7201, 0.25], ["F", "4e", 0, 0.4192, 0.25], ["F", "8f", 0.0835, 0.0379, 0.9074], ["F", "8f", 0.0869, 0.2872, 0.68], ["F", "8f", 0.1586, 0.3663, 0.9842]], "relaxed_in": "r²SCAN+U (U = 2.7 eV on Mo)", "starting_structure": "a calculated one from the Alexandria database"}, "ground_state": {"method": "r²SCAN+U", "program": "dft", "energy_above_hull_meV_per_atom": 0, "band_gap_eV": 1.83, "magnetic_order": "ferromagnetic", "kind_of_order_is_decided_in_this_method": false}, "notes_on_the_results": {"notes": ["Both edges belong to the majority spin.", "The remaining notes are on the crystal's structure and ground state.", "The magnetic order is undecided, since the lowest states are too close to rank with confidence."]}, "run_times": {"this_property": ["HSE06 single point with band energies (20 atoms, 24 k-points, bands at 4 k-points, spin-polarised): 79 s on 16 vCPUs (Intel Xeon)."]}}